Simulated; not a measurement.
{"formula": "Cu3Te4", "space_group": "C2/m", "property": "electric field gradients and quadrupole couplings", "method": {"name": "r²SCAN+rVV10", "program": "dft", "known_error": "In our tests on 74 crystals, 83 quadrupole couplings of various elements lay typically 10% from the measured ones, and within 25% four times in five, though small ones can be far off."}, "notes": ["The gradients are for atoms at rest. Vzz is the tensor's principal value of largest size. A coupling is the size of eQVzz/h, for the isotope's tabulated quadrupole moment Q (Stone, IAEA, INDC(NDS)-0833, 2021). A site's number counts its element's sites in the structure's order.", "Spin–orbit coupling is left out, which can move the gradients at and beside Te. In our tests it moved some heavy elements' by next to nothing, and Bi's in Bi₂Se₃ by over half."], "caution": "Some of these results are doubtful; see the notes after them.", "values": {"sites": {"Cu1": {"Vzz_1e21_V_per_m2": -1.3, "asymmetry": 0.06, "Vzz_axis": "at 88° to its shortest bond (to Te)", "isotope": "63Cu", "quadrupole_coupling_size_MHz": 6.91, "highest_NQR_line_MHz": 3.46}, "Cu2": {"Vzz_1e21_V_per_m2": -2.62, "asymmetry": 0.59, "Vzz_axis": "along b", "isotope": "63Cu", "quadrupole_coupling_size_MHz": 13.9, "highest_NQR_line_MHz": 7.36}, "Te1": {"Vzz_1e21_V_per_m2": 30.0, "asymmetry": 0.2}, "Te2": {"Vzz_1e21_V_per_m2": 29.1, "asymmetry": 0.15}}}, "structure": {"cell": {"a": 7.397, "b": 4.052, "c": 11.54, "beta": 106.25}, "sites": [["Cu", "2a", 0, 0, 0], ["Cu", "4i", 0.2311, 0, 0.4333], ["Te", "4i", 0.3257, 0, 0.8817], ["Te", "4i", 0.4707, 0, 0.6504]], "relaxed_in": "r²SCAN+rVV10", "starting_structure": "a calculated one from the Alexandria database"}, "ground_state": {"method": "r²SCAN+rVV10", "program": "dft", "energy_above_hull_meV_per_atom": 42, "magnetic_order": "none"}, "notes_on_the_results": {"notes": ["At Cu1, a coarser mesh of k-points changes the gradient by 7%.", "By Löwdin's projections, Cu1's d orbitals hold 9.68 electrons, and dxy + dx²−y² − (dxz + dyz)/2 − dz² is −0.17, with z along the axis of Vzz; Cu2's d orbitals hold 9.77 electrons, and dxy + dx²−y² − (dxz + dyz)/2 − dz² is 0.00, with z along the axis of Vzz. These counts move charge from anions to cations, so they compare only between sites with like neighbours, and to about 0.03 electron. A positive imbalance makes Vzz more positive, but uneven p orbitals, which aren't counted, often outweigh it.", "At Te1 and Te2, a coarser mesh of k-points may change the gradient by up to a quarter, or by 0.04 × 10²¹ V/m² where it is small."]}, "run_times": {"this_property": ["r²SCAN+rVV10 single point with electric field gradients, 2 runs (7 atoms): 12 s (1,280 k-points) and 31 s (2,400 k-points) on 16 vCPUs (AMD EPYC).", "r²SCAN+rVV10 single point (7 atoms, 576 k-points): 19 s on 16 vCPUs (AMD EPYC).", "Together these used 17 vCPU-minutes."]}}